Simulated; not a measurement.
{"formula": "SrGa2GeO6", "space_group": "C2/c", "property": "effective masses", "method": {"name": "r²SCAN without spin–orbit coupling or phonons, as the bare bands' conductivity masses, averaged over each edge's carriers at 300 K", "program": "The DFT code and BoltzTraP2 26.3.1", "known_error": "We have no test on bands as narrow as its holes', whose masses depend strongly on the functional, and whose real carriers often hop as small polarons, while in our tests the electrons' masses of 12 semiconductors were 8% off HSE06's."}, "notes": ["A carrier's mass is the harmonic mean over directions.", "The distance to the next band is the least at one k-point, among the states within 0.1 eV of the edge.", "Coordinates of k are in the reciprocal axes of the conventional cell.", "The remaining notes are on the crystal's structure and ground state.", "The gap in r²SCAN is typically 20 to 30% too narrow, by our tests."], "structure": {"cell": {"a": 11.063, "b": 9.209, "c": 6.373, "beta": 119.35}, "sites": [["Sr", "4e", 0, 0.1897, 0.25], ["Ga", "8f", 0.2007, 0.4432, 0.1574], ["Ge", "4e", 0, 0.8164, 0.25], ["O", "8f", 0.1065, 0.0767, 0.6799], ["O", "8f", 0.1064, 0.2736, 0.0155], ["O", "8f", 0.1655, 0.4298, 0.4138]], "relaxed_in": "r²SCAN", "starting_structure": "a calculated one from the Alexandria database"}, "values": {"electron_mass_mₑ": 0.38, "electron_masses_by_direction_mₑ": {"at 6° from c": 0.34, "across that direction": 0.41}, "electron_density_of_states_mass_mₑ": 0.38, "effective_density_of_conduction_states_at_300_K_per_cm3": 5.8e+18, "conduction_bottom_at": "Γ", "distance_to_the_next_conduction_band_eV": 2.28, "hole_mass_mₑ": 3.7, "hole_masses_by_direction_mₑ": {"at 9° from a": 2.1, "along b": 5.7, "at 9° from the normal to the ab plane": 6.2}, "hole_density_of_states_mass_mₑ": 3.6, "effective_density_of_valence_states_at_300_K_per_cm3": 1.7e+20, "valence_top_at": "zone-boundary point k = (1, 0, 0)", "distance_to_the_next_valence_band_eV": 0.11}, "ground_state": {"method": "r²SCAN", "program": "dft", "energy_above_hull_meV_per_atom": 84, "magnetic_order": "none"}, "run_times": {"this_property": ["r²SCAN single point with band energies, 6 runs (20 atoms, 32 k-points): from 9 s (bands at 56 k-points) to 22 s (bands at 320 k-points) on 16 vCPUs (AMD EPYC), summing to 96 s.", "BoltzTraP2, band interpolation and Boltzmann transport (20 atoms, 4 bands, 549 irreducible k-points): 20 s on 4 vCPUs (AMD EPYC).", "Together these used 27 vCPU-minutes."]}}